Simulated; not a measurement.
{"formula": "Ba4YSbO8", "space_group": "Cmmm", "property": "band gap under pressure", "method": {"name": "r²SCAN, from cells of slightly less and more volume with the shape and atoms relaxed, at 0 K", "program": "dft", "known_error": "In our tests of r²SCAN on nine mostly stiff crystals without moments, the gap's dE/d ln V was on average 1.0 eV from the measured one and its dE/dP 7 meV per GPa, though a soft crystal's error per GPa can be many times that."}, "notes": ["The slopes leave out spin–orbit coupling, which can change them.", "The remaining notes are on the crystal's structure and ground state.", "The gap in r²SCAN is typically 20 to 30% too narrow, by our tests."], "caution": "Some of these results are doubtful; see the notes after them.", "values": {"gap_slope_with_pressure_meV_per_GPa": -11.6, "gap_slope_with_log_volume_eV": 1.24, "least_direct_gap_slope_with_log_volume_eV": 1.4, "hydrostatic_bulk_modulus_GPa": 107}, "structure": {"cell": {"a": 5.933, "b": 13.514, "c": 5.962}, "sites": [["Ba", "4i", 0, 0.3528, 0], ["Ba", "4j", 0, 0.1482, 0.5], ["Y", "2a", 0, 0, 0], ["Sb", "2c", 0.5, 0, 0.5], ["O", "4i", 0, 0.1661, 0], ["O", "4j", 0, 0.3495, 0.5], ["O", "8o", 0.2616, 0, 0.2672]], "relaxed_in": "r²SCAN", "starting_structure": "a guess, made by putting other elements into another crystal's structure, and relaxing or resizing it with learned potentials"}, "ground_state": {"method": "r²SCAN", "program": "dft", "energy_above_hull_meV_per_atom": 0, "band_gap_eV": 3.63, "band_gap_with_spin_orbit_eV": 3.63, "magnetic_order": "none"}, "notes_on_the_results": {"notes": ["With 2% less and more volume (steps of 0.02 in ln V), and the shape and atoms relaxed, the pressure changes by +2.24 and −2.02 GPa, which is a bulk modulus of 107 GPa. Each 1% of volume changes a by 0.32%, b by 0.35% and c by 0.33%.", "The r²SCAN gap changes by −26 meV when squeezed and by +24 meV when stretched, so dE/d ln V is 1.24 eV and dE/dP is −11.6 meV per GPa.", "The least direct gap changes by −29 meV when squeezed and by +27 meV when stretched, so its dE/d ln V is 1.40 eV and its dE/dP is −13.1 meV per GPa.", "Its elastic constants didn't settle whether the structure is mechanically stable, and these results are for it with its symmetry kept."]}, "run_times": {"this_property": ["r²SCAN relaxation in a fixed cell, 6 runs (14 atoms, 160 k-points): from 10 s (4 steps) to 17 s (5 steps) on 16 vCPUs (AMD EPYC), summing to 77 s.", "r²SCAN single point with band energies, 3 runs (14 atoms, 36 k-points, bands at 34 k-points): 19 to 21 s each on 4 vCPUs (AMD EPYC), summing to 60 s.", "Together these used 25 vCPU-minutes."]}}